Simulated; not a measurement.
{"formula": "Rh4PdAl5", "space_group": "P4/mmm", "property": "relaxed structure and formation energy", "method": {"name": "r²SCAN", "program": "dft", "known_error": "On alloys and other crystals with few anions or none in our tests, it missed measured formation enthalpies by 0.05 eV per atom and volumes by 1.5% on average. Its competing phases and elements may have used any of our builds. Put on one zero, their energies agreed within 0.13 meV per atom in nine of ten, but about one magnetic run in fifty ended in another state."}, "notes": ["A learned potential took the relaxation's first steps, and DFT finished it. No distortion of lower symmetry was looked for, except any that an order of spins or orbitals brings, so the crystal may be unstable against one.", "The hull is built from a list of measured and predicted phases of these elements, in the same method. Most of those were relaxed by a learned potential and then loosely by DFT, which in a few left the potential's cell as it was.", "In our tests the cohesive energies of 22 transition metals missed by 0.4 eV per atom on average, and a compound carries its elements' errors in proportion.", "The states at the Fermi level are averaged over about 0.1 eV.", "A label such as Rh1 counts that element's sites, in the structure's order.", "The formation energy is relative to fcc Rh, fcc Pd (ferromagnetic in r²SCAN, unlike the real metal; the moments lower that metal by about 10 meV per Pd atom) and fcc Al.", "Our list of phases has no other structure of this formula, so none was compared."], "values": {"formation_energy_eV_per_atom": -1.1, "energy_above_hull_meV_per_atom": 19, "cohesive_energy_eV_per_atom": 5.48, "band_gap_eV": 0.0, "states_at_fermi_level_per_eV_per_atom": 0.23, "unenhanced_sommerfeld_coefficient_mJ_per_K2_per_mol_of_atoms": 0.55, "density_g_per_cm3": 8.07, "volume_Å3_per_atom": 13.43, "magnetic_order": "none", "dimensions_of_bonding": 3, "is_polar": false, "nearest_neighbours_Å": {"Rh–Al": 2.57, "Pd–Al": 2.65}, "neighbours": {"Rh1": "8 Al (4 at 2.57 and 4 at 2.59 Å) and 5 Rh (4 at 2.95 and 1 at 3.03 Å)", "Rh2": "8 Al (4 at 2.57 and 4 at 2.59 Å) and 6 Rh (4 at 2.95, 1 at 3.01 and 1 at 3.03 Å)", "Pd": "8 Al at 2.65 Å and 4 Pd at 2.95 Å", "Al1": "8 Rh at 2.57 Å and 6 Al (4 at 2.95 and 2 at 3.03 Å)", "Al2": "4 Rh at 2.59 Å, 4 Pd at 2.65 Å and 5 Al (4 at 2.95 and 1 at 3.04 Å)", "Al3": "8 Rh (4 at 2.57 and 4 at 2.59 Å) and 6 Al (4 at 2.95, 1 at 3.03 and 1 at 3.04 Å)"}, "shortest_distances_of_other_pairs_Å": {"Rh–Pd": 3.17}, "lowest_mixture_of_other_formulas": [{"formula": "RhAl", "space_group": "Pm-3m", "share_of_atoms": 0.8, "formation_energy_eV_per_atom": -1.167, "structure_is_from": "the Materials Project"}, {"formula": "PdAl", "space_group": "P2_13", "share_of_atoms": 0.2, "formation_energy_eV_per_atom": -0.926, "structure_is_from": "the Materials Project"}], "energy_above_that_mixture_meV_per_atom": 19}, "structure": {"cell": {"a": 2.951, "c": 15.418}, "sites": [["Rh", "2g", 0, 0, 0.2058], ["Rh", "2g", 0, 0, 0.4025], ["Pd", "1a", 0, 0, 0], ["Al", "1d", 0.5, 0.5, 0.5], ["Al", "2h", 0.5, 0.5, 0.1061], ["Al", "2h", 0.5, 0.5, 0.3035]], "relaxed_in": "r²SCAN", "before_relaxation": {"source": "a calculated one from the Alexandria database", "space_group": "P4/mmm", "cell": {"a": 2.976, "c": 15.528}, "sites": [["Rh", "2g", 0, 0, 0.2053], ["Rh", "2g", 0, 0, 0.4023], ["Pd", "1a", 0, 0, 0], ["Al", "1d", 0.5, 0.5, 0.5], ["Al", "2h", 0.5, 0.5, 0.1055], ["Al", "2h", 0.5, 0.5, 0.3031]]}}, "notes_on_the_results": {"notes": ["The relaxed crystal is itself among the listed phases, one from Alexandria.", "No lower state came from starting with parallel or opposed spins."]}, "run_times": {"relaxation_and_ground_state": ["The learned potential PET-MAD, first guess at the structure, which DFT may not use (10 atoms): 10 s on 4 vCPUs (AMD EPYC).", "r²SCAN single point, 7 runs (10 atoms): from 9 s (288 k-points, light settings) to 20 s (288 k-points, spin-polarised, light settings) on 4 vCPUs (AMD EPYC), summing to 99 s.", "r²SCAN single point, 5 runs (20 atoms, 144 k-points, spin-polarised, light settings): 8 to 16 s each on 16 vCPUs (AMD EPYC), summing to 52 s.", "r²SCAN relaxation (10 atoms, 324 k-points, 8 steps): 10 s on 16 vCPUs (AMD EPYC).", "r²SCAN single point with band energies (10 atoms, 507 k-points, bands at 169 k-points): 10 s on 16 vCPUs (AMD EPYC).", "Together these used 26 vCPU-minutes."]}}